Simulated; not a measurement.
{"material": "amorphous Al₆₀Hf₂₆Ti₁₄ oxide", "family": "amorphous high-κ oxides", "design": {"base": "Al", "second": "Ti", "second_percent": 14, "third": "Hf", "third_percent": 26, "fourth": null, "fourth_percent": 0, "nitrogen": 0}, "nominal_atomic_percent": {"Al": 22.22, "Hf": 9.63, "O": 62.96, "Ti": 5.19}, "method": "One cell of this glass, which learned potentials quenched from the melt and DFT then relaxed. One cell's values scatter about the glass's. Springs kept the hot anions from pairing. So fast a quench leaves more disorder than a real glass has, and the composition may really crystallise or unmix. VASP then calculated the cells in r²SCAN+rVV10 at one k-point, without spin. A cell counts as relaxed if no force is over 0.15 eV/Å. A learned potential proposes how the ions follow a strain or a field, and directions in which it slides are pinned. That can leave one cell's modulus a fifth too high. The moduli are Voigt's averages, an upper bound. Neighbours are counted within 1.32 times the cation's usual distance to its three nearest anions, and their means are over the cations. The mean bond length averages each kind of bond's median. The formation energy is from the elements' crystals and molecules, whose runs had their own cutoff and k-meshes, with no correction. The electrons' responses are plain r²SCAN's. The spectrum is of independent electrons on a finer mesh, with the empty bands raised by HSE06's shift. Tauc's line is fitted where α is 30,000 to 200,000 per cm, and no gap is given where it ends well below the cells' lowest transitions. The index is at 633 nm, from ε∞ in a finite field, with that spectrum's dispersion.", "check_against_measurements": {"summary": "Against measurements on dense films and bulk glasses of oxides and oxynitrides, this method's mean error, and its root-mean-square error in a change, were: density 1% low and 5% (45 cases); Young's modulus 18% low and 21% (29 cases); index 1% high and 3% (34 cases); dielectric constant κ 3% low and 37% (76 cases); Tauc gap 13% low and 23% (31 cases, and 1 with no value). Over amorphous materials of all sorts, they were 1% high and 2% for 50 bond lengths, and 1% high and 13% for 53 coordination numbers. No formation energy or thermal conductivity was compared.", "properties": {"density": {"bar": "met", "least_change_taken_as_resolved": "12%"}, "Young's modulus": {"bar": "missed, with an error in a change of 21% (23% among films), against a bar of 11% and 64% for predicting no change", "least_change_taken_as_resolved": "26%"}, "refractive index": {"bar": "missed, with an error in a change of 4.1% among films, against a bar of 3.5% and 19% for predicting no change", "least_change_taken_as_resolved": "7%"}, "dielectric constant κ": {"bar": "missed, with an error in a change of 37% (45% among films), against a bar of 15% and 90% for predicting no change", "least_change_taken_as_resolved": "57%"}, "Tauc gap": {"bar": "missed, with an error in a change of 23%, against a bar of 9% and 39% for predicting no change", "least_change_taken_as_resolved": "26%"}, "mean bond length": {"bar": "missed, with an error in a change of 2.7% among films, against a bar of 2% and 22% for predicting no change", "least_change_taken_as_resolved": "4%"}, "mean coordination number": {"bar": "missed, with an error in a change of 13% (15% among films), against a bar of 10% and 69% for predicting no change", "least_change_taken_as_resolved": "17%"}}}, "atoms_in_the_cell": {"Al": 22, "Hf": 10, "O": 63, "Ti": 5}, "density_g_per_cm3": 5.401, "youngs_modulus_gpa": 141.539, "mean_coordination": 5.189, "mean_bond_length_angstrom": 1.923, "formation_energy_ev_per_atom": -3.365, "static_dielectric_constant": 14.008, "refractive_index": 1.915, "tauc_gap_ev": 4.599, "bulk_modulus_gpa": 127.616, "shear_modulus_gpa": 53.811, "electronic_dielectric_constant": 3.571, "hse06_gap_between_levels_at_gamma_ev": 4.636, "failures": [], "structure_from_the_learned_potential": {"cubic_cell_side_angstrom": 10.386, "positions_angstrom": {"Al": [[5.27, 8.714, 3.601], [7.124, 2.399, 7.555], [1.006, 5.687, 6.97], [5.929, 5.934, 0.481], [9.661, 8.658, 3.001], [4.301, 1.256, 8.989], [7.465, 9.881, 8.548], [6.841, 2.826, 10.234], [5.65, 0.141, 0.911], [3.836, 7.036, 5.247], [7.893, 8.986, 5.345], [1.184, 0.886, 2.081], [9.092, 7.697, 8.052], [9.153, 4.712, 8.983], [5.2, 7.946, 8.486], [8.562, 0.847, 1.43], [9.155, 4.356, 5.703], [2.002, 9.122, 3.704], [4.122, 5.186, 2.671], [5.673, 3.212, 2.333], [0.304, 6.328, 1.057], [2.183, 2.077, 7.418]], "Hf": [[7.242, 6.056, 3.83], [2.665, 9.099, 0.201], [3.53, 2.331, 4.259], [3.082, 5.864, 9.83], [10.16, 0.392, 9.051], [7.445, 1.597, 4.674], [4.863, 10.23, 6.274], [7.726, 8.323, 0.838], [9.384, 3.679, 1.979], [1.897, 8.633, 7.206]], "O": [[3.358, 0.592, 7.554], [1.73, 7.163, 0.425], [0.892, 1.861, 6.179], [5.787, 9.588, 8.121], [7.708, 3.725, 8.77], [5.768, 4.816, 3.265], [9.588, 7.65, 1.458], [5.906, 3.812, 7.072], [8.266, 2.843, 6.016], [8.557, 1.924, 2.937], [4.926, 5.306, 9.098], [0.569, 2.635, 1.578], [0.393, 5.046, 5.311], [9.733, 4.994, 0.244], [0.371, 7.233, 7.733], [3.872, 3.438, 2.508], [4.302, 6.103, 1.195], [7.202, 10.255, 0.077], [6.028, 6.949, 7.321], [7.115, 6.608, 1.806], [8.839, 8.863, 9.376], [0.287, 10.137, 3.436], [10.17, 0.371, 0.724], [8.048, 8.684, 7.045], [4.024, 0.501, 4.653], [2.008, 6.92, 5.916], [1.894, 1.641, 3.561], [8.362, 0.995, 8.259], [2.221, 9.642, 2.033], [6.324, 9.63, 4.775], [4.313, 10.314, 10.188], [1.456, 9.54, 9.162], [8.513, 7.809, 4.182], [0.465, 5.309, 2.517], [7.826, 5.571, 5.909], [2.146, 4.453, 0.411], [0.842, 2.079, 8.808], [6.197, 7.529, 9.984], [3.032, 5.766, 3.869], [3.223, 3.021, 6.207], [10.04, 4.552, 7.488], [8.625, 4.48, 3.755], [5.624, 7.146, 4.403], [2.405, 1.258, 0.676], [8.292, 9.662, 2.287], [0.816, 7.742, 3.558], [3.575, 8.336, 3.927], [5.927, 1.939, 8.973], [2.36, 5.177, 8.036], [5.762, 2.283, 3.862], [0.178, 9.901, 7.162], [6.365, 4.214, 0.845], [5.938, 1.819, 1.247], [6.325, 1.238, 6.423], [8.282, 6.224, 8.608], [3.514, 7.84, 9.085], [5.641, 9.156, 1.972], [8.443, 2.44, 0.531], [1.785, 9.592, 5.42], [3.26, 2.717, 8.862], [4.237, 5.548, 6.153], [3.975, 8.395, 6.584], [8.8, 0.118, 5.177]], "Ti": [[1.237, 6.038, 4.021], [4.115, 4.333, 7.335], [6.837, 5.454, 7.486], [1.784, 2.737, 10.37], [0.31, 0.389, 5.436]]}}, "structure_relaxed_by_dft": {"cubic_cell_side_angstrom": 10.369, "positions_angstrom": {"Al": [[5.254, 8.701, 3.599], [7.113, 2.389, 7.54], [1.006, 5.681, 6.954], [5.919, 5.921, 0.452], [9.645, 8.645, 2.996], [4.282, 1.26, 8.981], [7.451, 9.86, 8.53], [6.834, 2.812, 10.215], [5.644, 0.133, 0.905], [3.83, 7.022, 5.244], [7.874, 8.959, 5.342], [1.182, 0.881, 2.069], [9.073, 7.678, 8.045], [9.134, 4.697, 8.972], [5.179, 7.945, 8.452], [8.549, 0.84, 1.43], [9.14, 4.344, 5.691], [2.004, 9.117, 3.71], [4.108, 5.174, 2.649], [5.672, 3.207, 2.322], [0.307, 6.312, 1.063], [2.165, 2.081, 7.405]], "Hf": [[7.225, 6.042, 3.824], [2.662, 9.088, 0.205], [3.538, 2.332, 4.236], [3.08, 5.859, 9.812], [10.132, 0.387, 9.038], [7.43, 1.583, 4.662], [4.846, 10.219, 6.261], [7.709, 8.3, 0.837], [9.367, 3.671, 1.979], [1.901, 8.626, 7.214]], "O": [[3.333, 0.589, 7.546], [1.726, 7.149, 0.423], [0.87, 1.879, 6.174], [5.773, 9.584, 8.097], [7.692, 3.712, 8.754], [5.749, 4.807, 3.262], [9.572, 7.633, 1.459], [5.904, 3.809, 7.055], [8.25, 2.832, 6.006], [8.556, 1.92, 2.935], [4.931, 5.303, 9.099], [0.574, 2.627, 1.565], [0.395, 5.033, 5.302], [9.719, 4.982, 0.245], [0.369, 7.226, 7.721], [3.867, 3.428, 2.475], [4.298, 6.108, 1.187], [7.196, 10.238, 0.072], [6.015, 6.939, 7.303], [7.109, 6.58, 1.792], [8.835, 8.851, 9.364], [0.292, 10.12, 3.433], [10.164, 0.364, 0.732], [8.032, 8.669, 7.042], [4.013, 0.491, 4.623], [2.002, 6.913, 5.904], [1.893, 1.657, 3.54], [8.336, 0.998, 8.234], [2.234, 9.629, 2.041], [6.314, 9.617, 4.77], [4.313, 10.287, 10.162], [1.45, 9.53, 9.151], [8.502, 7.789, 4.177], [0.457, 5.296, 2.526], [7.818, 5.567, 5.901], [2.147, 4.452, 0.429], [0.84, 2.075, 8.798], [6.18, 7.53, 9.954], [3.035, 5.757, 3.86], [3.22, 3.0, 6.188], [10.019, 4.553, 7.476], [8.604, 4.465, 3.756], [5.624, 7.14, 4.414], [2.407, 1.242, 0.649], [8.275, 9.644, 2.287], [0.819, 7.734, 3.549], [3.566, 8.319, 3.936], [5.908, 1.937, 8.96], [2.356, 5.168, 8.021], [5.751, 2.276, 3.85], [0.178, 9.893, 7.157], [6.358, 4.203, 0.841], [5.942, 1.805, 1.249], [6.295, 1.251, 6.404], [8.265, 6.212, 8.611], [3.496, 7.831, 9.059], [5.636, 9.133, 1.97], [8.44, 2.428, 0.522], [1.783, 9.586, 5.422], [3.254, 2.73, 8.835], [4.221, 5.529, 6.138], [3.973, 8.37, 6.588], [8.782, 0.106, 5.173]], "Ti": [[1.243, 6.036, 4.022], [4.106, 4.312, 7.317], [6.824, 5.446, 7.478], [1.775, 2.741, 10.36], [0.305, 0.394, 5.436]]}}, "run_times": ["melt and quench on the learned potential PET-MAD-S 1.6 (with VASP's single points, to correct its pressure), 6 runs (97 to 100 atoms): 3,604 to 5,855 s each on 4 vCPUs (AMD EPYC, Intel Xeon).", "r²SCAN+rVV10 relaxation in VASP, 6 runs (97 to 100 atoms): 170 to 508 s each on 16 vCPUs (AMD EPYC, Intel Xeon).", "r²SCAN response to a field in VASP, 4 runs (97 to 100 atoms): 574 to 1,824 s each on 16 vCPUs (AMD EPYC).", "r²SCAN+rVV10 force constants in VASP, 4 runs (97 to 100 atoms): 441 to 916 s each on 16 vCPUs (AMD EPYC).", "r²SCAN+rVV10 elastic constants in VASP, 6 runs (97 to 100 atoms): 634 to 1,099 s each on 16 vCPUs (AMD EPYC).", "HSE06 levels in VASP, 4 runs (97 to 100 atoms): 138 to 245 s each on 16 vCPUs (AMD EPYC, Intel Xeon).", "r²SCAN optical spectrum in VASP, 4 runs (97 to 100 atoms): 327 to 1,031 s each on 16 vCPUs (AMD EPYC)."]}